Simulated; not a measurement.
{"formula": "Rb2WF7", "space_group": "C2/c", "property": "effective masses", "method": {"name": "r²SCAN+U without spin–orbit coupling or phonons, as the bare bands' conductivity masses, averaged over each edge's carriers at 300 K", "program": "The DFT code and BoltzTraP2 26.3.1"}, "notes": ["A carrier's mass is the harmonic mean over directions.", "The distance to the next band is the least at one k-point, among the states within 0.1 eV of the edge.", "A density-of-states mass is that of one band with both spins which would hold as many carriers.", "Spin–orbit coupling on its heavy atoms can change the masses markedly.", "The moments are held in their order, which a real crystal may have lost at 300 K. Another order, even of nearly the same energy, can halve or double a heavy mass.", "Values are capped at 50 mₑ. A heavier mass is only rough, and the interpolation's noise can make it far too light.", "These masses can depend strongly on the U, and with the same U two codes differed by a quarter in one of our tests. Real carriers in such a crystal may hop as small polarons, which are left out.", "Coordinates of k are in the reciprocal axes of the conventional cell.", "The remaining notes are on the crystal's structure and ground state.", "The gap in r²SCAN+U may be too narrow, but a U on Mo or W can also open a gap in a crystal that is really a metal.", "The magnetic orders were compared without spin–orbit coupling, which is strong on W, and can change which is lowest.", "r²SCAN+U can choose the wrong magnetic order, or give one to a crystal that really has none.", "A U can give moments to a compound with one d electron that really has none, as it does the metal SrVO₃, and VO₂, whose ions really pair."], "caution": "Some of these results are doubtful; see the notes after them.", "values": {"electron_mass_mₑ": "over 50", "electron_masses_by_direction_mₑ": {"at 15° from c": "over 50", "at 15° from the normal to the bc plane": "over 50", "along b": "over 50"}, "electron_density_of_states_mass_mₑ": 17, "effective_density_of_conduction_states_at_300_K_per_cm3": 1.8e+21, "conduction_bottom_at": "zone-boundary point k = (1, 0, −1)", "distance_to_the_next_conduction_band_of_its_spin_eV": 0.0, "distance_to_the_conduction_bottom_of_the_other_spin_eV": 0.54, "hole_mass_mₑ": "over 50", "hole_masses_by_direction_mₑ": {"along b": 29, "at 7° from c": 45, "at 7° from the normal to the bc plane": "over 50"}, "hole_density_of_states_mass_mₑ": 14, "effective_density_of_valence_states_at_300_K_per_cm3": 1.3e+21, "valence_top_at": "Γ", "distance_to_the_next_valence_band_of_its_spin_eV": 0.0, "distance_to_the_valence_top_of_the_other_spin_eV": 2.48}, "structure": {"cell": {"a": 13.977, "b": 6.606, "c": 10.189, "beta": 133.74}, "sites": [["Rb", "8f", 0.1568, 0.1717, 0.2395], ["W", "4e", 0, 0.7037, 0.25], ["F", "4e", 0, 0.401, 0.25], ["F", "8f", 0.0809, 0.0513, 0.9091], ["F", "8f", 0.1002, 0.3003, 0.6821], ["F", "8f", 0.1556, 0.3823, 0.99]], "relaxed_in": "r²SCAN+U (U = 3 eV on W)", "starting_structure": "a calculated one from the Alexandria database"}, "ground_state": {"method": "r²SCAN+U", "program": "dft", "energy_above_hull_meV_per_atom": 18, "magnetic_order": "ferromagnetic", "kind_of_order_is_decided_in_this_method": false}, "notes_on_the_results": {"notes": ["Electrons, whose edge lies at the zone-boundary point k = (1, 0, −1): 66 mₑ at 15° from c, 120 at 15° from the normal to the bc plane and 240 along b, with a harmonic mean of 110. Their density-of-states mass, that of one band with both spins which would hold as many carriers as all their valleys do, is 17.4 mₑ. At the edge's own wavevector, the next band of its spin lies 0.06 eV higher. Among the states within 0.1 eV of the edge, that vertical distance falls to zero. The other spin's edge lies about 0.54 eV higher.", "Holes, whose edge lies at Γ: 28.6 mₑ along b, 45.3 at 7° from c and 350 at 7° from the normal to the bc plane, with a harmonic mean of 50. Their density-of-states mass, that of one band with both spins which would hold as many carriers as all their valleys do, is 13.7 mₑ. At the edge's own wavevector, the next band of its spin lies 0.05 eV lower. Among the states within 0.1 eV of the edge, that vertical distance falls to zero. The other spin's edge lies about 2.48 eV lower.", "The remaining notes are on the crystal's structure and ground state.", "The crystal lies 18 meV per atom above another structure of this formula, one built by analogy with a form of Rb₂TaF₇, in space group Pmmn.", "The magnetic order is undecided, since the lowest states are too close to rank with confidence.", "The gap depends on the order: in r²SCAN+U and on the same k-points, another state, with opposed spins and no net moment, has a gap that is 0.05 eV wider."], "on_the_method": {"known_error": "We have no test on magnets or on bands as narrow as its electrons' and holes', whose masses depend strongly on the functional and the U, and whose real carriers often hop as small polarons."}}, "run_times": {"this_property": ["r²SCAN+U single point with band energies, 5 runs (20 atoms, 108 k-points, spin-polarised): from 13 s (bands at 1 k-point) to 64 s (bands at 320 k-points) on 16 vCPUs, summing to 3.2 min.", "BoltzTraP2, band interpolation and Boltzmann transport (20 atoms, 4 bands, 69 irreducible k-points): 3 s on 4 vCPUs (AMD EPYC).", "Together these used 52 vCPU-minutes."]}}